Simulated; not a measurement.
{"fragment": "CH3Cl", "formula": "CH3Cl", "face": "PtSi(011)", "about": "Part of a network of reactions for the thermal atomic layer deposition of PtSi on itself. The slab was cut from the crystal at rev-vdW-DF2's lattice (a = 5.657, b = 3.626, c = 5.967 Å), and is 8.2 Å thick, with its lowest 50% of atoms held and Si outermost. In rev-vdW-DF2 it had the lowest surface energy of 37 endings of 9 low-index faces that aren't polar, each in its smallest cell, at chemical potentials midway between those of the film's equilibria with its two neighbouring solids. In rev-vdW-DF2's tests of this slab with Cl, CO and an adatom, a finer k-mesh than the energies' moved an energy of adsorption by up to 0.02 eV (1.4%), and more held layers by 0.11 eV (9.7%), where the percentages are of those energies' mean size.", "method": "Plane-wave PAW DFT. rev-vdW-DF2 made the structures and vibrations, from starts that learned potentials proposed, and r²SCAN+rVV10, optB88-vdW and RPBE are single points on those structures. optB88-vdW is close kin to rev-vdW-DF2, so their agreement shows little, and RPBE has no dispersion, so it binds large fragments too weakly. A star marks what is adsorbed. Each fragment is alone in its cell on a clean face, where a film that grows is crowded and rough. Energies are electronic, with no zero-point energy unless they say so. The slab is Pt48Si48, with its lowest 48 atoms held, in a cell of 1.58 nm² by 25 Å, with a dipole correction. Its k-mesh is 2×2 shifted for structures and 2×2 shifted for energies, which are extrapolated from a Gaussian smearing of 0.2 eV. Each energy had a search for lower electronic states. rev-vdW-DF2's also tested for a magnet, and the other methods have spin only where it found one. Free molecules and solids were relaxed in rev-vdW-DF2 too, in cells and meshes of their own, and each method has one cutoff for them and the slab. Atoms count as bonded within 1.22 times the sum of their covalent radii plus 0.1 Å, and hollows of different stacking aren't told apart. Wavenumbers are with the slab held still, so by the reduced mass the stretch of a bond to one of its atoms is too low, by up to about half where that atom is much the lighter.", "search": "The learned potential PET-MAD relaxed 40 starts, which were made by docking it at random sites. It then tried 16 changes to the lowest. Another learned potential relaxed 96 more starts. DFT relaxed 5 of the proposed structures.", "known_errors": ["Against 9 binding energies of H, O and small molecules on Ru, Rh and Ir, derived from measurements, the mean absolute error was 0.33 eV (29% of the mean size) in rev-vdW-DF2, 0.49 (43%) in r²SCAN+rVV10, 0.33 (29%) in optB88-vdW and 0.29 (25%) in RPBE. In rev-vdW-DF2, all of them were too strong. RPBE's error is mostly that of NH₃ and two alkanes, which it binds too weakly or not at all. In rev-vdW-DF2, 7 differences between them of over 0.2 eV (0.61 on average) were 25% off, and 100% had the right sign. So rev-vdW-DF2 missed our pass mark (0.2 eV and 25%, with differences under 50% off and 85% right in sign). Trends between faces are barely tested. No measured case had a halogen, a precursor or a large ligand, or was on Mo or a compound.", "A random 75 early fragments were searched again, about three times as hard and from another seed. In rev-vdW-DF2 that found a state over 0.1 eV lower (3% of a mean formation energy) in 6 of them, by at most 0.8 eV. The larger ones among them had had about 50 to 65 starts on PET-MAD, where later ones have 112."], "adsorption_energy_eV": {"reaction": "CH3Cl(g) → CH3Cl*", "rev-vdW-DF2": -0.33, "r²SCAN+rVV10": -0.43, "optB88-vdW": -0.36, "RPBE": 0.16, "range": "0.59 eV, 184% of their mean size (0.10 eV without RPBE)", "signs": "differ, but only by RPBE's"}, "formation_energy_eV": {"reaction": "CH4(g) + HCl(g) → CH3Cl* + H2(g)", "rev-vdW-DF2": 0.51, "r²SCAN+rVV10": 0.52, "optB88-vdW": 0.46, "RPBE": 1.1, "range": "0.64 eV, 99% of their mean size (0.06 eV without RPBE)", "signs": "agree"}, "desorption": {"about": "Whole, by detailed balance with an ideal gas, assuming that every collision sticks with no barrier, on 15 sites a nm². It may react sooner. The adsorbate's atoms vibrate harmonically on a rigid slab, with imaginary modes and those under 50 cm⁻¹ raised to that, which understates the entropy of what is loosely bound.", "°C": [200, 300, 400], "rev-vdW-DF2_zero_point_change_on_adsorbing_eV": 0.02, "free_energy_of_adsorption_at_10_Pa_eV": {"rev-vdW-DF2": [0.71, 0.91, 1.11], "r²SCAN+rVV10": [0.62, 0.82, 1.02], "optB88-vdW": [0.68, 0.89, 1.09]}, "log10_rate_constant_per_s": {"rev-vdW-DF2": [11.6, 12.0, 12.3], "r²SCAN+rVV10": [10.6, 11.2, 11.6], "optB88-vdW": [11.3, 11.8, 12.1], "range": [1.0, 0.8, 0.7]}, "unbound_at_this_structure_or_too_weakly_bound_for_a_rate_in": ["RPBE"]}, "in_rev-vdW-DF2": {"bonded": "Cl to 1 Si", "bonds_to_the_slab_Å": {"Cl5–Si(s)": [2.6]}, "own_bonds_Å": {"C1–H2": 1.1, "C1–H3": 1.09, "C1–H4": 1.09, "C1–Cl5": 1.81}, "bader_charge_e": 0.06, "bader_charges_e": {"C1": 0.1, "H2": 0.08, "H3": 0.07, "H4": 0.08, "Cl5": -0.26}, "work_function_eV": {"clean": 5.07, "with_it": 4.58}, "largest_move_of_a_slab_atom_Å": 0.18, "wavenumbers_cm-1": "31 47 52 71 108 126 644 993 997 1317 1408 1412 2968 3074 3094", "poses_and_their_eV_above_it_on_the_structures_mesh": [["Cl to 1 Si", 0.0], ["Cl to 1 Si", 0.02]], "structure_Å": "C1 0.00 0.00 2.45; H2 -0.25 -0.89 1.86; H3 0.16 -0.24 3.51; H4 0.85 0.54 2.02; Cl5 -1.44 1.11 2.39; Si(s) -1.80 1.23 -0.18"}, "run_times": ["a search for a fragment's poses with the learned potential PET-MAD (101 atoms): 181 s on 16 vCPUs (Intel Xeon).", "relaxations with a learned potential, and not DFT (101 atoms): 14 s on one shared H100.", "rev-vdW-DF2 relaxation of a slab, 6 runs (96 to 101 atoms): 43 to 456 s each on 16 vCPUs (AMD EPYC, Intel Xeon).", "rev-vdW-DF2 single point on a slab, with a search for lower electronic states, 3 runs (96 to 101 atoms): 25 to 416 s each on 16 vCPUs (AMD EPYC, Intel Xeon).", "r²SCAN+rVV10 single point on a slab, with a search for lower electronic states, 2 runs (96 to 101 atoms): 137 to 173 s each on 16 vCPUs (AMD EPYC).", "optB88-vdW single point on a slab, with a search for lower electronic states, 2 runs (96 to 101 atoms): 42 to 138 s each on 16 vCPUs (AMD EPYC, Intel Xeon).", "RPBE single point on a slab, with a search for lower electronic states, 2 runs (96 to 101 atoms): 25 to 40 s each on 16 vCPUs (AMD EPYC).", "rev-vdW-DF2 force constants of an adsorbate by finite differences in the DFT code (101 atoms): 758 s on 16 vCPUs (AMD EPYC)."]}